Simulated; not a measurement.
{"series": "A molecule breaks one of a surface atom's bonds (the etchant: HF; the surface: bare α-quartz SiO₂(0001), closed by siloxane bridges; the site: 1; the bond: to *O (a back bond); the atom's end groups: F₃; the atom's bonds to the solid: 1; the earlier steps: 3 × HF)", "what_changes": "the proton's relay", "about": "These values are gathered from the members' own records, and the series may have further members that aren't given here. A pair of members is compared in the methods that have both. The methods disagree on it if two put it in opposite orders, each by more than any stated margin, and it's otherwise too close to tell if one is within that margin. Signs are counted likewise. A percentage is null where the mean size is within the margin. Agreement between methods doesn't show that they're right.", "quantities": [{"quantity": "the barrier from the lowest earlier minimum on the surface to the saddle, in eV"}, {"quantity": "the largest rise on the whole way from the reactants to the products, any desorption included, in eV"}, {"quantity": "the saddle's energy from the gas, in eV"}, {"quantity": "the adsorption energy, in eV", "methods_and_checks": ["Plane-wave PAW DFT on slabs in VASP 6.6.1, with no zero-point terms. A learned potential proposed the structures, r²SCAN+rVV10 converged them, and any other method is a single point on those. Where 17 saddles from the same search were set against experiments, mostly for small molecules on silicon and metals, r²SCAN+rVV10's energy from the gas was off by 0.38 eV on average (70% of their mean size), and too low in 16. Against seven measured activation energies of eliminations from silanes, halodisilanes and germanes in the gas, r²SCAN+rVV10 with zero-point terms was off by 0.18 eV on average (8%), and missed our mark on the changes between like reactions (0.28 eV off, or about 100% of their mean size). On those molecules ωB97M-V (7%) and CCSD(T) (5%) met our marks. The highest step of one atom's removal didn't predict the measured activation energies of eight whole etches of Si and SiO₂, and missed our mark. Three of those, all by halogens or their atoms, had a stage for which no path to a stable product was found, and the other five were off by 0.8 eV on average (about 80%). These checks, and any counts of repeated searches, are from calculations in our DFT code, another code. The quickest 26 of 28 steps that were searched afresh in both codes had the same sort of outcome, though in one a search found only a part of the path. Their r²SCAN+rVV10 barriers and other energies differed by a mean 0.018 eV (under 2%), and by at most 0.05 eV but for two reaction energies (0.13 and 0.28 eV), whose searches probably found different products. The other 2 weren't compared. RPBE has no dispersion term, so can put a state that dispersion binds, as it does a large adsorbed molecule, far too high. The methods' agreement is therefore also counted without it. A value “on a cluster” is a hybrid's on the slab, corrected to the named method on a cluster that is cut from it, and so isn't independent of that hybrid's."], "agreement": {"margin": 0.03, "all methods but CCSD(T) on a cluster and RPBE and ωB97M-V on a cluster": {"on_each_pair's_order": {"agree": 6, "disagree": 0}}, "all methods": {"on_each_pair's_order": {"agree": 6, "disagree": 0}}, "HSE06-D3(BJ) against r²SCAN+rVV10": {"on_each_pair's_order": {"agree": 6, "disagree": 0}, "mean_difference": 0.16, "mean_absolute_difference_as_percent_of_the_mean_size": 15.9}, "rev-vdW-DF2 against r²SCAN+rVV10": {"on_each_pair's_order": {"agree": 6, "disagree": 0}, "mean_difference": 0.11, "mean_absolute_difference_as_percent_of_the_mean_size": 10.9}, "CCSD(T) on a cluster against r²SCAN+rVV10": {"on_each_pair's_order": {"agree": 6, "disagree": 0}, "mean_difference": 0.23, "mean_absolute_difference_as_percent_of_the_mean_size": 22.8}, "RPBE against r²SCAN+rVV10": {"on_each_pair's_order": {"agree": 6, "disagree": 0}, "mean_difference": 0.677, "mean_absolute_difference_as_percent_of_the_mean_size": 67.2}, "ωB97M-V on a cluster against r²SCAN+rVV10": {"on_each_pair's_order": {"agree": 6, "disagree": 0}, "mean_difference": 0.15, "mean_absolute_difference_as_percent_of_the_mean_size": 14.9}}}, {"quantity": "the reaction energy, in eV", "methods_and_checks": ["Plane-wave PAW DFT on slabs in VASP 6.6.1, with no zero-point terms. A learned potential proposed the structures, r²SCAN+rVV10 converged them, and any other method is a single point on those. Where 17 saddles from the same search were set against experiments, mostly for small molecules on silicon and metals, r²SCAN+rVV10's energy from the gas was off by 0.38 eV on average (70% of their mean size), and too low in 16. Against seven measured activation energies of eliminations from silanes, halodisilanes and germanes in the gas, r²SCAN+rVV10 with zero-point terms was off by 0.18 eV on average (8%), and missed our mark on the changes between like reactions (0.28 eV off, or about 100% of their mean size). On those molecules ωB97M-V (7%) and CCSD(T) (5%) met our marks. The highest step of one atom's removal didn't predict the measured activation energies of eight whole etches of Si and SiO₂, and missed our mark. Three of those, all by halogens or their atoms, had a stage for which no path to a stable product was found, and the other five were off by 0.8 eV on average (about 80%). These checks, and any counts of repeated searches, are from calculations in our DFT code, another code. The quickest 26 of 28 steps that were searched afresh in both codes had the same sort of outcome, though in one a search found only a part of the path. Their r²SCAN+rVV10 barriers and other energies differed by a mean 0.018 eV (under 2%), and by at most 0.05 eV but for two reaction energies (0.13 and 0.28 eV), whose searches probably found different products. The other 2 weren't compared. RPBE has no dispersion term, so can put a state that dispersion binds, as it does a large adsorbed molecule, far too high. The methods' agreement is therefore also counted without it. A value “on a cluster” is a hybrid's on the slab, corrected to the named method on a cluster that is cut from it, and so isn't independent of that hybrid's. A relay comes back unchanged, so it can't change this energy. Any differences here only show which forms of the surface and the product each case's search found."], "agreement": {"margin": 0.03, "all methods but RPBE": {"on_each_pair's_order": {"agree": 0, "disagree": 0, "too_close_to_tell": 6}}, "all methods": {"on_each_pair's_order": {"agree": 0, "disagree": 0, "too_close_to_tell": 6}}, "HSE06-D3(BJ) against r²SCAN+rVV10": {"on_each_pair's_order": {"agree": 0, "disagree": 0, "too_close_to_tell": 6}, "mean_difference": 0.065, "mean_absolute_difference_as_percent_of_the_mean_size": 22.8}, "rev-vdW-DF2 against r²SCAN+rVV10": {"on_each_pair's_order": {"agree": 0, "disagree": 0, "too_close_to_tell": 6}, "mean_difference": -0.035, "mean_absolute_difference_as_percent_of_the_mean_size": 12.3}, "RPBE against r²SCAN+rVV10": {"on_each_pair's_order": {"agree": 0, "disagree": 0, "too_close_to_tell": 6}, "mean_difference": -0.315, "mean_absolute_difference_as_percent_of_the_mean_size": 110.5}}}]}